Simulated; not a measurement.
{"formula": "Cd3F4", "space_group": "Cmmm", "property": "relaxed structure and formation energy", "method": {"name": "r²SCAN", "program": "dft", "known_error": "On oxides and halides in our tests, it missed measured formation enthalpies by 0.07 eV per atom and volumes by 1% on average. Its competing phases and elements may have used any of our builds. Put on one zero, their energies agreed within 0.13 meV per atom in nine of ten, but about one magnetic run in fifty ended in another state."}, "notes": ["The hull is built from a list of measured and predicted phases of these elements, in the same method. Most of those were relaxed by a learned potential and then loosely by DFT, which in a few left the potential's cell as it was.", "The states at the Fermi level are averaged over about 0.1 eV.", "A label such as Cd1 counts that element's sites, in the structure's order.", "The formation energy is relative to hcp Cd and F₂ molecules."], "values": {"formation_energy_eV_per_atom": -2.089, "energy_above_hull_meV_per_atom": 50, "cohesive_energy_eV_per_atom": 3.05, "band_gap_eV": 0.0, "states_at_fermi_level_per_eV_per_atom": 0.05, "unenhanced_sommerfeld_coefficient_mJ_per_K2_per_mol_of_atoms": 0.11, "density_g_per_cm3": 6.23, "volume_Å3_per_atom": 15.73, "magnetic_order": "none", "dimensions_of_bonding": 3, "is_polar": false, "nearest_neighbours_Å": {"Cd–F": 2.32}, "neighbours": {"Cd1": "8 F (4 at 2.32 and 4 at 2.36 Å) [CdF₈ cube]", "Cd2": "4 F (2 at 2.32 and 2 at 2.36 Å) and 2 Cd at 2.86 Å [CdF₄, all to one side, with angles of 70, 104 and 114°]", "F1": "4 Cd (2 at 2.32 and 2 at 2.36 Å)", "F2": "4 Cd (2 at 2.32 and 2 at 2.36 Å)"}, "lowest_mixture_of_other_formulas": [{"formula": "CdF2", "space_group": "Fm-3m", "share_of_atoms": 0.857, "formation_energy_eV_per_atom": -2.495, "structure_is_from": "the Materials Project"}, {"formula": "Cd", "share_of_atoms": 0.143}], "energy_above_that_mixture_meV_per_atom": 50}, "structure": {"cell": {"a": 3.654, "b": 15.277, "c": 3.945}, "sites": [["Cd", "2a", 0, 0, 0], ["Cd", "4j", 0, 0.3221, 0.5], ["F", "4i", 0, 0.4066, 0], ["F", "4j", 0, 0.0843, 0.5]], "relaxed_in": "r²SCAN", "before_relaxation": {"source": "a calculated one from the Alexandria database", "space_group": "C2/m", "cell": {"a": 15.385, "b": 3.75, "c": 4.033, "beta": 90.8}, "sites": [["Cd", "2a", 0, 0, 0], ["Cd", "4i", 0.3218, 0, 0.4951], ["F", "4i", 0.0854, 0, 0.502], ["F", "4i", 0.4066, 0, 0.9992]]}}, "notes_on_the_results": {"notes": ["DFT reaches this structure both by itself and after a learned potential has taken the relaxation's first steps. No distortion of lower symmetry was looked for, except any that an order of spins or orbitals brings, so the crystal may be unstable against one.", "The crystal's relaxation began in space group C2/m with 7 atoms in the primitive cell, and ended within 0.03 Å of the higher symmetry of space group Cmmm.", "Through its 8 F, Cd1 shares edges with 12 Cd. Through its 4 F, Cd2 shares edges with 4 Cd, and corners with 4 Cd (Cd–F–Cd 104 to 114°).", "No other structure of this formula was found to lie lower.", "No lower state came from starting with parallel spins.", "Its electrons could fill whole bands, but these overlap the next by at least 0.94 eV."]}, "run_times": {"relaxation_and_ground_state": ["The learned potential PET-MAD, first guess at the structure, which DFT may not use (7 atoms): 17 s on 4 vCPUs (AMD EPYC).", "r²SCAN single point, 6 runs (7 atoms): from 9 s (160 k-points, light settings) to 24 s (384 k-points) on 4 vCPUs (Intel Xeon), summing to 86 s.", "r²SCAN relaxation, 2 runs (7 atoms): 21 s (320 k-points, 8 steps) and 33 s (972 k-points, 7 steps) on 16 vCPUs (Intel Xeon).", "r²SCAN relaxation, 3 runs (7 atoms): from 16 s (160 k-points, 3 steps) to 20 s (147 k-points, 5 steps) on 4 vCPUs (Intel Xeon), summing to 53 s.", "r²SCAN single point with band energies (7 atoms, 384 k-points, bands at 543 k-points): 14 s on 16 vCPUs (Intel Xeon).", "Together these used 29 vCPU-minutes."]}}